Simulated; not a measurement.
{"formula": "Bi4V2O11", "space_group": "Cm", "property": "dielectric response", "method": {"name": "r²SCAN perturbation theory, at 0 K", "program": "dft", "known_error": "In our tests of r²SCAN on salts of Pb or Bi, without spin–orbit coupling, the static permittivity was typically 17% from the measured one and up to 68% (12 crystals), and no electronic permittivity under 10 was compared with a measurement."}, "notes": ["r²SCAN can greatly overstate the polar distortion of a salt of Pb or Bi, and the frequencies and the static permittivity may then be well off.", "The indices and the reflectance, at normal incidence, hold well below the gap and above the vibrations, and the polarisability is by Clausius and Mossotti's relation. A single permittivity is a mean over directions, and the single index and the reflectance follow from the mean electronic permittivity. The principal indices are listed lowest first, and the birefringence is their spread.", "Tensors have x along a and y in the plane of a and b, and a Born tensor is that of the atom at its site's listed position, with a row for each direction of the field. An element's sites are numbered in the structure's order.", "The listed frequencies are harmonic, at Γ and transverse, with each degenerate set given once. Stability away from Γ wasn't calculated.", "The static permittivity is for a cell that keeps its shape, so it leaves out any part from a piezoelectric strain.", "The remaining notes are on the crystal's structure and ground state.", "With spin–orbit coupling a gap in r²SCAN is usually too narrow, so it needn't be nearer the real one than the gap without."], "caution": "Some of these results are doubtful; see the notes after them.", "values": {"static_permittivity": 34.7, "electronic_permittivity": 5.53, "ionic_permittivity": 29.2, "refractive_index": 2.35, "principal_refractive_indices": [2.322, 2.344, 2.39], "birefringence": 0.068, "reflectance_below_the_gap": 0.163, "electronic_polarisability_Å3_per_formula_unit": 34.8, "static_permittivity_tensor": [[34.0, 0, 7.2], [0, 32.1, 0], [7.2, 0, 38.1]], "electronic_permittivity_tensor": [[5.5, 0, 0.15], [0, 5.49, 0], [0.15, 0, 5.6]], "born_charges_e": [{"site": "Bi1", "mean": 5.09, "tensor": [[4.85, 0.03, 0.4], [0.86, 5.0, -0.56], [0.49, 0.13, 5.42]]}, {"site": "Bi2", "mean": 4.24, "tensor": [[4.98, 0.26, -0.13], [0.83, 3.42, -0.25], [-0.11, -0.2, 4.31]]}, {"site": "V1", "mean": 4.73, "tensor": [[3.89, 0, 0.05], [0, 5.16, 0], [0.46, 0, 5.13]]}, {"site": "V2", "mean": 4.53, "tensor": [[4.53, 0, 0.46], [0, 5.29, 0], [-0.24, 0, 3.78]]}, {"site": "O1", "mean": -1.88, "tensor": [[-2.68, 0, 1.24], [0, -1.11, 0], [1.1, 0, -1.86]]}, {"site": "O2", "mean": -2.44, "tensor": [[-3.12, 0, -1.89], [0, -1.03, 0], [-1.88, 0, -3.19]]}, {"site": "O3", "mean": -1.96, "tensor": [[-1.59, 0, 0.9], [0, -1.34, 0], [1.15, 0, -2.96]]}, {"site": "O4", "mean": -2.58, "tensor": [[-2.59, 1.75, -0.23], [1.88, -3.63, 0.52], [-0.26, 0.63, -1.51]]}, {"site": "O5", "mean": -2.89, "tensor": [[-3.21, 0.05, -0.23], [-0.42, -2.42, 0.11], [0.07, 0.18, -3.05]]}, {"site": "O6", "mean": -2.74, "tensor": [[-2.96, 0.72, -0.04], [0.1, -2.22, -0.56], [-0.38, -0.51, -3.05]]}, {"site": "O7", "mean": -2.6, "tensor": [[-1.59, -0.85, -0.16], [-0.94, -3.63, -1.74], [-0.12, -1.67, -2.56]]}], "infrared_active_frequencies_cm-1": [54, 65, 69, 74, 76, 92, 92, 104, 111, 117, 126, 140, 144, 146, 155, 159, 168, 169, 216, 233, 246, 271, 273, 273, 295, 298, 310, 317, 350, 359, 373, 378, 384, 416, 418, 425, 445, 468, 512, 524, 524, 682, 756, 804, 816, 822, 898, 954], "permittivity_that_each_adds": [0.0, 2.75, 0.03, 3.18, 6.89, 1.19, 1.26, 0.54, 2.45, 2.29, 0.01, 0.5, 0.11, 0.09, 0.0, 0.14, 1.12, 0.01, 0.13, 0.07, 0.38, 0.03, 1.76, 0.05, 1.17, 0.04, 0.26, 0.02, 0.46, 0.01, 0.07, 0.09, 0.26, 0.0, 0.06, 0.03, 0.0, 0.49, 0.07, 0.01, 0.07, 0.45, 0.02, 0.05, 0.34, 0.15, 0.06, 0.01], "other_optical_frequencies_cm-1": [], "highest_polar_longitudinal_frequency_cm-1": 959}, "measured": ["Measured on Bi2VO5.5 (alloy): refractive index 2.4 (film, at 532 nm).", "Measured on Bi2VO5.5 (alloy): refractive index 2.42 (visible range, exact wavelength not stated; sol-gel film annealed at 650 C, spectroscopic ellipsometry).", "Measured on Bi4V2O11 (phase not stated): static permittivity 63 (combustion-synthesised material).", "Measured on Bi4V2O11 (phase not stated): static permittivity 63 (made by combustion synthesis)."], "structure": {"cell": {"a": 5.68, "b": 15.153, "c": 5.63, "beta": 92.21}, "sites": [["Bi", "4b", 0, 0.1612, 0], ["Bi", "4b", 0.0706, 0.3238, 0.4774], ["V", "2a", 0.0725, 0, 0.5125], ["V", "2a", 0.502, 0, 0.9422], ["O", "2a", 0.2795, 0, 0.119], ["O", "2a", 0.3731, 0, 0.6435], ["O", "2a", 0.9185, 0, 0.7546], ["O", "4b", 0.132, 0.3988, -0.0022], ["O", "4b", 0.3007, 0.2471, 0.2246], ["O", "4b", 0.3202, 0.2501, 0.7071], ["O", "4b", 0.4914, 0.4023, 0.3817]], "relaxed_in": "r²SCAN", "starting_structure": "a calculated one from the Alexandria database"}, "ground_state": {"method": "r²SCAN", "program": "dft", "energy_above_hull_meV_per_atom": 17, "magnetic_order": "none"}, "notes_on_the_results": {"notes": ["The k-mesh may be coarse for the vibrations. It wasn't refined further, since a small error in their forces would change the static permittivity by under 4%.", "Of the 29.2 that the ions add to the mean permittivity, 6.89 comes from the vibration at 76 cm⁻¹ (kinetic energy 39% O, 35% Bi and 26% V), 3.18 from that at 74 cm⁻¹ (90% Bi) and 2.75 from that at 65 cm⁻¹ (74% Bi, 15% O and 10% V). The polar vibrations' mean frequency, weighted by what each adds and taken over inverse squares, is 94 cm⁻¹.", "The lowest optical vibration's kinetic energy is 68% Bi and 29% O, and the highest one's 81% O and 19% V.", "The remaining notes are on the crystal's structure and ground state.", "The crystal's relaxation moved far from the starting structure.", "Such an estimate is often off by about 10 meV per atom. The estimate rests on a structure that a learned potential relaxed, and DFT didn't.", "Another structure of this formula, one from the Materials Project in space group P2_1/c, lies 11 meV per atom below the crystal.", "Without spin–orbit coupling, a wide gap in r²SCAN of an oxide of Bi is typically within about 10% of the measured edge of absorption."]}, "run_times": {"this_property": ["r²SCAN DFPT Γ-point phonons, permittivity and Born charges with their ground state (17 atoms, 75 k-points, 75-point k-mesh for the density and further k-points of its own for the field's response): 86 s on 16 vCPUs (AMD EPYC)."]}}